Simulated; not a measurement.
{"defect": "a vacancy of O", "place": "1.9 Å into the amorphous Si₂N₂O from interface 1, Si(001) under Si₂N₂O", "stack": "Si₂N₂O on Si(001)", "series": ["the O vacancy in a stack of Si₂N₂O on Si(001), by its depth at interface 1, Si(001) under Si₂N₂O"], "model": "The clean cell has 244 atoms and is 11.5 × 11.5 Å in the plane. It repeats 18 Å of Si and 10 Å of amorphous Si₂N₂O, with no vacuum. In the plane the Si has r²SCAN's lattice constant (a = 5.444 Å). The film is one small, fully bonded network of about 2.9 g/cm³, which stands in for the glass. The channel's atoms with one, two and three bonds to O or N number 2, 6 and 1 at interface 1, and 2, 6 and 1 at interface 2. The cell is one of 48 networks that were annealed by switching bonds under a model of springs, with eight H atoms on chosen sorts of site. The learned potential PET-MAD relaxed the lowest, and r²SCAN chose among eight for a low energy, a clean gap, a small field in the channel and a usual density. The first choice broke bonds as it aged, and this is a later one. The cell was aged until 47 anneals and pushes with PET-MAD proposed nothing that r²SCAN put 0.01 eV lower. r²SCAN then relaxed its atoms and its period. A real interface has many local structures, and this is only one.", "method": "Plane-wave PAW DFT in our DFT code, with waves that fade out about a cutoff of 510 eV and end at 561, the one k-point (¼, ¼, ¼) and 0.01 eV of Gaussian smearing. The meta-GGA r²SCAN and the screened hybrid HSE06 each relaxed all the atoms, at a fixed lattice. The learned potential PET-MAD, which knows no charge, relaxed 48 starts near this site and proposed 14 forms. Rough neutral single points, and then the relaxed states' orbitals, suggested which charges could be stable with the Fermi level between about -1.6 and 2.7 eV on HSE06's scale below. No charge past ±4 was tried, nor past ±2 in a cell that differs from the clean one only by an O atom or an added H. r²SCAN relaxed the likeliest forms, and some that were built by rule, with the charge +2, +1 or 0. In each charge that it held, it also relaxed any new form among the lowest two that another learned potential found from those forms and 32 or more distortions. That search had two rounds, whose starts and forms are counted together, repeats included. The second had more and other distortions, and handed up to twice as many forms to r²SCAN. HSE06 relaxed the lowest of them and further starts, with the charge +2, +1 or 0. Each charge's lowest state was then solved again, in every functional, with a free spin and a search for lower electronic states. A charge counts only if it stays at the defect. Its periodic images are removed by this study's own solution of Komsa and Pasquarello's model, with a Gaussian charge and a fitted dipole between layers of calculated permittivity, lined up at the far atoms. As a check, HSE06 relaxed each state again in a cell of twice the area, without that search. A layer's band edges are calculated apart, in the same functional on a k-mesh, and lined up by the potential at its inner atoms. They are the bulk material's, and lack a thin layer's confinement, though a monolayer's are those of the lone sheet. A crystal's have r²SCAN's shift from spin–orbit coupling, which nothing else has, and a glass's lie in the tails of its bands. No energy has vibrations or temperature.", "known_errors": "Against 10 measured levels of dangling bonds at Si and SiC under SiO₂, HSE06 was 0.58 eV off on average (28% of the gap). That failed our check, as it did no better between like cases than predicting no change. On Si its +1/0 levels were on average 0.31 eV too low (28%), and its 0/−1 levels 0.13 eV too high (12%). On SiC those of a C adatom over a second-layer C, which may not be the measured centre, were 2.01 eV too high (62%). Against 46 measured levels of main-group defects in bulk crystals, placed in the middle of such stacks' channels, HSE06 gave a value for 43, and was 0.13 eV off on average (7% of the gap). That missed our marks, but beat predicting no change between like cases. Against 24 measured levels of transition metals placed likewise, HSE06 was 0.18 eV off on average (13% of the gap). That passed our check. Against 9 measured levels in insulators, which are less surely assigned, HSE06 gave a value for 7, and was 0.54 eV off on average (8% of the insulator's calculated gap), mostly too low. That missed our marks, but beat predicting no change between like cases. Against 36 measured valence offsets at insulators, HSE06 was 0.73 eV off on average (36% of their size), mostly too low. That missed our marks, but beat predicting no change between like cases. HSE06's isotropic hyperfine couplings were a median of 22% from 9 measured ones. That missed our marks, but beat predicting no change between like cases. A 4×4 k-mesh moved r²SCAN's formation energies of seven defects by up to 0.03 eV (about 1%) in a stack on Si that is 12 Å wide, and a Si vacancy's by 0.18 eV (about 5%) in one of 11 Å. The search for forms had one round unless the method says two, and it can miss a lower one, above all in a glass. After one round, a harder search put some charge over 0.1 eV lower in r²SCAN in 18 of 70 random defects, by 0.55 eV on average (19% of those formation energies) and up to 1.3. After two, a third round did so in 8 of 50 others, by 0.47 eV on average (23% of those formation energies) and up to 1.0. A state with fewer than two unpaired electrons had our DFT code's light search for lower electronic states, and its standard one lowered none of 180 such states. In 139 defects, VASP's r²SCAN levels on the same structures differed by 0.02 eV on average (0.8% of the first layer's HSE06 gap).", "notes": ["The defect may have further levels in its own layer's wider gap, since a charge whose orbital lies in the bands of Si can't be kept on it here.", "At a level outside the gap of Si, one of the two charges would in time give its carrier to those bands. It stays at the defect here, since this thin cell's gap is wider or its own atoms hold it."], "conventions": "Edges, levels and orbitals count from each functional's own valence edge of Si, where that layer comes nearest to the defect. A formation energy has the Fermi level there, and exchanges atoms with O₂ molecules. Atoms keep their numbers in the clean stack. The near atoms' places count from the defect's centre, with z across the layers. Each is at its periodic image nearest that, so a bond may cross the cell's edge. An IAO charge is an atom's charge in our DFT code's intrinsic atomic orbitals. A distortion includes any shift of whole layers against each other, which so small a cell can exaggerate.", "the_site_in_the_clean_stack_in_HSE06": {"atoms": [{"atom": "O235", "bonds_angstrom": ["Si 1.625", "Si 1.629"], "bond_angles_degrees": [117.6], "iao_charge": -0.92}], "distances_between_its_neighbours_angstrom": [2.78]}, "band_edges_eV": {"HSE06": {"Si": {"valence": 0.0, "conduction": 1.13}, "amorphous Si₂N₂O": {"valence": -1.57, "conduction": 3.44}}, "HISS": {"Si": {"valence": 0.0, "conduction": 1.41}, "amorphous Si₂N₂O": {"valence": -1.86, "conduction": 4.02}}, "TASK": {"Si": {"valence": 0.0, "conduction": 1.0}, "amorphous Si₂N₂O": {"valence": -1.45, "conduction": 3.84}}, "r²SCAN": {"Si": {"valence": 0.0, "conduction": 0.76}, "amorphous Si₂N₂O": {"valence": -1.21, "conduction": 2.86}}, "G₀W₀ from HSE06, in the bulk crystal, on HSE06's scale, with no like correction to the defect's levels": {"known_error": "G₀W₀'s edges aren't shown to be better than the hybrids'. It has no vertex terms or vibrations, its gap of Si is 1.41 eV, or 26% over the 1.12 measured at room temperature, and a start from r²SCAN made seven crystals' gaps 6 to 15% narrower.", "Si": {"valence": -0.55, "conduction": 0.86}}}, "lowest held charges as the Fermi level rises through the gap of Si": {"HSE06": ["0"], "HISS": ["0"], "TASK": ["0"], "r²SCAN": ["0"]}, "charge_transition_levels": [{"charges": "+2/+1", "eV": {"HSE06": 0.49, "HISS": 0.67, "TASK": 0.14, "r²SCAN": 0.15}, "against Si": {"in the gap": ["HSE06", "HISS", "TASK", "r²SCAN"]}, "in_HSE06": {"both_charges_can_be_the_lowest": false, "mass_weighted_distortion_angstrom_root_u": 3.2, "from the edges of Si, eV": {"over_valence": 0.49, "under_conduction": 0.64}, "from the edges of amorphous Si₂N₂O, eV": {"over_valence": 2.06, "under_conduction": 2.95}, "eV in a cell of twice the area": 0.49}}, {"charges": "+2/0", "eV": {"HSE06": -0.79, "HISS": -0.62, "TASK": -1.16, "r²SCAN": -1.04}, "against Si": {"under the valence edge": ["HSE06", "HISS", "TASK", "r²SCAN"]}, "in_HSE06": {"both_charges_can_be_the_lowest": true, "mass_weighted_distortion_angstrom_root_u": 6.2, "note": "The two charges differ in their bonds, so the distortion and any relaxation energy include that rebonding, which may have a barrier.", "from the edges of Si, eV": {"over_valence": -0.79, "under_conduction": 1.91}, "from the edges of amorphous Si₂N₂O, eV": {"over_valence": 0.78, "under_conduction": 4.23}, "eV in a cell of twice the area": -0.79}}, {"charges": "+1/0", "eV": {"HSE06": -2.06, "HISS": -1.91, "TASK": -2.46, "r²SCAN": -2.23}, "against Si": {"under the valence edge": ["HSE06", "HISS", "TASK", "r²SCAN"]}, "in_HSE06": {"both_charges_can_be_the_lowest": false, "mass_weighted_distortion_angstrom_root_u": 8.3, "note": "The two charges differ in their bonds, so the distortion and any relaxation energy include that rebonding, which may have a barrier.", "from the edges of Si, eV": {"over_valence": -2.06, "under_conduction": 3.19}, "from the edges of amorphous Si₂N₂O, eV": {"over_valence": -0.5, "under_conduction": 5.5}, "eV in a cell of twice the area": -2.07}}], "U = E(q+1) + E(q−1) − 2E(q), in eV, by q": {"+1": {"HSE06": -2.55, "HISS": -2.57, "TASK": -2.6, "r²SCAN": -2.37}}, "charge_states": [{"charge": "+2", "formation_energy_eV": {"HSE06": 6.64, "HISS": 6.71, "r²SCAN": 7.31}, "in_HSE06": {"net_spin_moment_mu_B": 0, "atoms": [{"atom": "Si215", "bonds_angstrom": {"N134": 1.647, "N158": 1.659, "N141": 1.661}, "bond_angles_degrees": [113.0, 120.5, 126.4], "iao_charge": 1.44, "iao_charge_in_the_clean_stack": 1.55}, {"atom": "Si180", "bonds_angstrom": {"O223": 1.581, "N131": 1.63, "N138": 1.651}, "bond_angles_degrees": [113.4, 121.1, 125.0], "iao_charge": 1.6, "iao_charge_in_the_clean_stack": 1.65}], "distances_across_the_defect_angstrom": {"Si215–Si180": 3.64}, "largest_move_of_a_host_atom_angstrom": {"within 5 Å": 0.6, "beyond": 0.13}, "included_correction_for_periodic_images_eV": 0.43, "near_atoms_angstrom": {"Si215": [2.03, -0.32, -0.44], "Si180": [-1.0, -1.8, 0.93], "N141": [2.37, 0.95, 0.57], "O223": [-0.07, -1.57, 2.19], "N131": [-2.36, -0.9, 0.96], "N134": [1.77, -0.25, -2.06], "N158": [2.05, -1.79, 0.35], "N138": [-0.59, -2.69, -0.4], "N156": [-2.48, -0.07, -1.94], "Si216": [1.08, -3.17, -0.37], "O239": [-1.51, 3.05, 0.42], "Si186": [2.33, 1.1, 2.28], "Si207": [-3.31, -0.81, -0.56], "N128": [1.86, 2.56, -1.41], "O222": [1.0, 1.77, 2.81], "Si112": [1.73, 1.49, -2.78], "Si183": [-2.94, -0.35, 2.51]}}, "change of HSE06's formation energy in a cell of twice the area, eV": 0.0, "higher_forms_without_the_electronic_search": {"r²SCAN": [{"eV_higher": 0.41, "net_spin_moment_mu_B": 0, "new_bonds_angstrom": {"N152–Si209": 2.21, "N173–Si180": 1.95}}]}}, {"charge": "+1", "formation_energy_eV": {"HSE06": 7.13, "HISS": 7.37, "r²SCAN": 7.46}, "in_HSE06": {"net_spin_moment_mu_B": 1, "atoms": [{"atom": "Si215", "bonds_angstrom": {"N134": 1.652, "N158": 1.653, "N141": 1.663}, "bond_angles_degrees": [113.7, 120.4, 125.2], "iao_charge": 1.47, "iao_charge_in_the_clean_stack": 1.55}, {"atom": "Si180", "bonds_angstrom": {"O223": 1.666, "N131": 1.718, "N138": 1.739}, "bond_angles_degrees": [102.2, 110.3, 113.2], "iao_charge": 1.17, "iao_charge_in_the_clean_stack": 1.65}], "distances_across_the_defect_angstrom": {"Si215–Si180": 4.06}, "largest_move_of_a_host_atom_angstrom": {"within 5 Å": 1.15, "beyond": 0.08}, "hirshfeld_spins": {"Si180": 0.58}, "hyperfine_couplings_MHz": [{"atom": "Si180", "isotope": "Si-29", "isotropic": -898.9, "principal_values": [-1017.7, -839.6, -839.4]}, {"atom": "O223", "isotope": "O-17", "isotropic": -26.3, "principal_values": [-47.2, -16.3, -15.4]}, {"atom": "N138", "isotope": "N-14", "isotropic": 22.3, "principal_values": [18.0, 18.3, 30.6]}, {"atom": "N131", "isotope": "N-14", "isotropic": 19.4, "principal_values": [14.9, 15.2, 28.2]}], "localised_orbitals": [{"eV": -0.46, "spin": "up", "filling": 1.0, "share_on_the_near_atoms": 0.76, "largest_shares": {"Si180": 0.45, "N138": 0.11, "N131": 0.1}}], "included_correction_for_periodic_images_eV": 0.11, "near_atoms_angstrom": {"Si215": [1.97, -0.32, -0.42], "N141": [2.36, 0.96, 0.57], "N131": [-2.33, -0.91, 0.94], "N134": [1.75, -0.24, -2.05], "O223": [-0.11, -1.65, 2.15], "N158": [2.07, -1.79, 0.34], "N138": [-0.61, -2.69, -0.45], "Si180": [-1.26, -2.25, 1.1], "N156": [-2.48, -0.06, -1.96], "Si216": [1.03, -3.14, -0.36], "Si207": [-3.26, -0.81, -0.52], "Si186": [2.33, 1.1, 2.27], "O239": [-1.5, 3.06, 0.42], "N128": [1.86, 2.56, -1.41], "O222": [1.0, 1.77, 2.82], "Si112": [1.72, 1.49, -2.78], "Si183": [-2.9, -0.36, 2.46]}}, "change of HSE06's formation energy in a cell of twice the area, eV": 0.0}, {"charge": "0", "formation_energy_eV": {"HSE06": 5.07, "HISS": 5.46, "r²SCAN": 5.23}, "in_HSE06": {"net_spin_moment_mu_B": 0, "atoms": [{"atom": "Si215", "bonds_angstrom": {"N141": 1.745, "N134": 1.747, "N158": 1.76, "Si180": 2.357}, "bond_angles_degrees": [83.3, 104.1, 106.7, 112.9, 120.6, 121.0], "iao_charge": 1.1, "iao_charge_in_the_clean_stack": 1.55}, {"atom": "Si180", "bonds_angstrom": {"O223": 1.645, "N131": 1.704, "N138": 1.762, "Si215": 2.357}, "bond_angles_degrees": [93.0, 98.0, 103.9, 108.0, 114.0, 139.6], "iao_charge": 1.21, "iao_charge_in_the_clean_stack": 1.65}], "distances_across_the_defect_angstrom": {"Si215–Si180": 2.36}, "new_bonds_angstrom": {"Si180–Si215": 2.36}, "largest_move_of_a_host_atom_angstrom": {"within 5 Å": 0.26, "beyond": 0.26}, "included_correction_for_periodic_images_eV": 0.0, "near_atoms_angstrom": {"Si180": [-0.59, -1.14, 0.62], "Si215": [1.41, -0.27, -0.27], "N131": [-2.22, -0.69, 0.83], "N141": [2.32, 0.95, 0.58], "O223": [-0.06, -1.41, 2.16], "N134": [1.67, -0.23, -2.0], "N138": [-0.55, -2.56, -0.41], "N158": [2.08, -1.79, 0.31], "N156": [-2.48, -0.04, -2.0], "Si216": [1.06, -3.12, -0.35], "Si207": [-3.25, -0.75, -0.56], "N128": [1.82, 2.54, -1.41], "Si186": [2.33, 1.1, 2.26], "O239": [-1.52, 3.06, 0.42], "O222": [0.99, 1.75, 2.85], "Si112": [1.69, 1.42, -2.74], "Si183": [-2.86, -0.33, 2.39]}}, "change of HSE06's formation energy in a cell of twice the area, eV": -0.01, "higher_forms_without_the_electronic_search": {"r²SCAN": [{"eV_higher": 3.42, "net_spin_moment_mu_B": 0}]}}], "agreement_of_the_functionals": {"formation_energies_of_one_sign": "3 of 3"}, "run_times": ["r²SCAN relaxation in our DFT code, 12 runs (243 to 244 atoms): 43 to 403 s each on 16 vCPUs (AMD EPYC, Intel Xeon).", "search of the defect's forms with the learned potential PET-MAD, 2 runs (243 atoms): 284 to 472 s each on 16 vCPUs (AMD EPYC).", "r²SCAN single point with a search for lower states in our DFT code, 4 runs (243 to 244 atoms): 87 to 218 s each on 16 vCPUs (AMD EPYC).", "r²SCAN rough single points on the proposed forms in our DFT code, 2 runs (243 atoms): 88 to 94 s each on 16 vCPUs (AMD EPYC).", "relaxations with a learned potential, and not DFT, 6 runs (243 atoms): 6 to 9 s each on one shared H100.", "HSE06 relaxation in our DFT code, 4 runs (243 to 244 atoms): 206 to 589 s each on 16 vCPUs (AMD EPYC).", "HSE06 single point with a search for lower states in our DFT code, 4 runs (243 to 244 atoms): 364 to 951 s each on 32 vCPUs (AMD EPYC).", "HISS single point with a search for lower states in our DFT code, 3 runs (243 atoms): 46 to 66 s each on one H100.", "HISS single point with a search for lower states in our DFT code (244 atoms): 365 s on 32 vCPUs (AMD EPYC).", "TASK single point with a search for lower states in our DFT code, 3 runs (243 atoms): 11 to 13 s each on one H100.", "TASK single point with a search for lower states in our DFT code (244 atoms): 93 s on 16 vCPUs (AMD EPYC).", "HSE06 relaxation in our DFT code (488 atoms): 35 s on one H200.", "HSE06 relaxation in our DFT code, 3 runs (487 atoms): 32 to 62 s each on one H100."]}